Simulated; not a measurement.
{"formula": "K2Zn3(SeO3)4", "space_group": "C2/c", "property": "band gap under pressure", "method": {"name": "r²SCAN, from cells of slightly less and more volume with the shape and atoms relaxed, at 0 K", "program": "dft", "known_error": "In our tests of r²SCAN on nine mostly stiff crystals without moments, the gap's dE/d ln V was on average 1.0 eV from the measured one and its dE/dP 7 meV per GPa, though a soft crystal's error per GPa can be many times that."}, "notes": ["The remaining notes are on the crystal's structure and ground state.", "The gap in r²SCAN is typically 20 to 30% too narrow, by our tests."], "caution": "Some of these results are doubtful; see the notes after them.", "values": {"gap_slope_with_pressure_meV_per_GPa": -32.0, "gap_slope_with_log_volume_eV": 0.98, "least_direct_gap_slope_with_log_volume_eV": 1.1, "hydrostatic_bulk_modulus_GPa": 30.7}, "structure": {"cell": {"a": 11.438, "b": 8.662, "c": 13.706, "beta": 93.16}, "sites": [["K", "8f", 0.2115, 0.01, 0.4812], ["Zn", "4e", 0, 0.005, 0.25], ["Zn", "8f", 0.0264, 0.3484, 0.3989], ["Se", "8f", 0.0204, 0.3025, 0.6308], ["Se", "8f", 0.1975, 0.216, 0.2208], ["O", "8f", 0.0645, 0.1452, 0.8549], ["O", "8f", 0.082, 0.4363, 0.9073], ["O", "8f", 0.0872, 0.2669, 0.5246], ["O", "8f", 0.1131, 0.2021, 0.3215], ["O", "8f", 0.1353, 0.3629, 0.1526], ["O", "8f", 0.1386, 0.0569, 0.166]], "relaxed_in": "r²SCAN", "starting_structure": "a calculated one from the Materials Project"}, "ground_state": {"method": "r²SCAN", "program": "dft", "energy_above_hull_meV_per_atom": 0, "band_gap_eV": 4.64, "magnetic_order": "none"}, "notes_on_the_results": {"notes": ["With 2% less and more volume (steps of 0.02 in ln V), and the shape and atoms relaxed, the pressure changes by +0.66 and −0.57 GPa, which is a bulk modulus of 30.7 GPa. Each 1% of volume changes a by 0.44%, b by 0.30% and c by 0.26%, and the angles too.", "The r²SCAN gap changes by −22 meV when squeezed and by +17 meV when stretched, so dE/d ln V is 0.98 eV and dE/dP is −32.0 meV per GPa.", "The least direct gap changes by −25 meV when squeezed and by +19 meV when stretched, so its dE/d ln V is 1.10 eV and its dE/dP is −35.7 meV per GPa.", "A slope of under 1 eV in the volume is within the method's error, so even its sign is unsure."]}, "run_times": {"this_property": ["r²SCAN relaxation in a fixed cell, 7 runs (42 atoms, 64 k-points): from 32 s (4 steps) to 1.9 min (7 steps) on 16 vCPUs (Intel Xeon), summing to 7.7 min.", "r²SCAN single point with band energies, 3 runs (42 atoms): from 11 s to 20 s (both of those: 16 k-points, bands at 18 k-points) on 16 vCPUs (Intel Xeon), summing to 46 s.", "Together these used 2.2 vCPU-hours."]}}